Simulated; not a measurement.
{"formula": "Pu2Cl8F", "space_group": "P-1", "property": "altermagnetism and spin splitting", "method": {"name": "r²SCAN+rVV10", "program": "dft", "known_error": "Its classing of a given order agreed with a second analysis for all 137 antiferromagnets in our tests, so it is as sure as the calculated order and structure."}, "notes": ["The values leave out spin–orbit coupling.", "The remaining notes are on the crystal's structure and ground state.", "A partly filled 5f shell has several states in r²SCAN, and a calculation can end in one that is up to 0.1 eV per atom above the lowest, with another gap and another ranking of the magnetic orders. An order of the 5f electrons can distort a crystal far more here than it really does: in our tests it strained a cubic one by 3.5%.", "The moments on plutonium are the spins alone, without the orbital moment, which opposes the spin and is usually as large or larger. The real moments on plutonium, and their order, may be quite different, or they may vanish.", "r²SCAN puts the filled 5f levels of plutonium too high and the empty ones too low, so the real gap may be much wider than r²SCAN's, as it was by 1.5 to 2 eV in our tests of three dioxides.", "r²SCAN+rVV10 can choose the wrong magnetic order, or give one to a crystal that really has none."], "caution": "The crystal's structure or ground state is in some doubt; see the notes after the results.", "structure": {"cell": {"a": 6.085, "b": 6.677, "c": 7.17, "alpha": 74.36, "beta": 79.86, "gamma": 83.22}, "sites": [["Pu", "2i", 0.0019, 0.2017, 0.2092], ["Cl", "2i", 0.1451, 0.1647, 0.5551], ["Cl", "2i", 0.1821, 0.5651, 0.1164], ["Cl", "2i", 0.3394, 0.6215, 0.6418], ["Cl", "2i", 0.4242, 0.022, 0.1766], ["F", "1a", 0, 0, 0]], "relaxed_in": "r²SCAN+rVV10", "starting_structure": "a calculated one from the Alexandria database"}, "values": {"is_altermagnet": false, "largest_spin_moment_within_a_sphere_μB": 3.63}, "ground_state": {"method": "r²SCAN+rVV10", "program": "dft", "energy_above_hull_meV_per_atom": 103, "magnetic_order": "antiferromagnetic"}, "notes_on_the_results": {"notes": ["In the calculated order, spins are parallel out to 4.29 Å, and opposed in all of the Pu–Pu pairs at 4.31 Å and in all at 4.54 Å. The real crystal's pattern can be another.", "It isn't an altermagnet, since a translation takes one spin's atoms to the other's, which makes the two spins' bands the same at every k-point. None of the orders that were searched is one.", "The remaining notes are on the crystal's structure and ground state.", "The crystal's relaxation began in space group C2/m with 11 atoms in the primitive cell, and didn't keep that symmetry.", "Against the structure on which the magnetic orders were first compared, the lowest one's relaxation strains the crystal by up to 4.6% and shifts atoms by up to 0.65 Å."]}}